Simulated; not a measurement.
{"formula": "ZnSnN2", "space_group": "I-42d", "property": "lattice thermal conductivity", "of": {"temperature_K": 600}, "method": {"name": "the phonons' Boltzmann equation with three-phonon, four-phonon and isotope scattering, and wave-like tunnelling between branches, on forces from r²SCAN", "program": "The DFT code, phono3py 4.13 and FourPhonon 1.3, with our own scripts for the force constants", "known_error": "In our test of r²SCAN near 300 K on 44 crystals that are bonded in three dimensions, it lay typically 13% above single crystals' measured values and 50% above polycrystals', and one in ten was off by a factor of 2."}, "notes": ["The crystal is taken as perfectly ordered, and any mixing of its elements on one kind of site, as in a solid solution, would usually lower the conductivity, and greatly if their masses differ widely.", "The conductivity is a mean over directions, for the perfect lattice as it is at 0 K, whether or not that survives to this temperature.", "The force constants were fitted to the forces in 140 randomly displaced supercells, with Born charges found by perturbation theory with r²SCAN.", "The strongest bonds set the cubic forces' share, which says little of a loosely held atom.", "The carriers' medians are weighted by the heat that each mode carries, and that of the free path needn't be the product of the other two. These medians follow whichever modes still carry the heat, so more scattering can raise them.", "Branches are counted from the lowest at each wavevector.", "The phonons' mesh has 1,210 wavevectors, and a listed mode's share of the heat is that of all its equivalent wavevectors together. The modes nearest Γ also stand for the longer waves that the mesh misses, so their shares, and those of the lowest frequencies, depend on the mesh.", "Tunnelling between branches is in the conductivity, and is left out of the shares of the heat and of the medians.", "The grains' walls are taken to scatter every phonon. The values by axis within one grain have the bulk crystal's tunnelling.", "Wavevectors q are in the reciprocal axes of the conventional cell.", "The values leave out spin–orbit coupling."], "caution": "The crystal's structure or ground state is in some doubt; see the notes after the results.", "values": {"conductivity_W_per_m_K": 22, "conductivity_by_axis_W_per_m_K": {"a": 21, "b": 21, "c": 24}, "isotopically_pure_conductivity_W_per_m_K": 23, "conductivity_in_100_nm_grains_W_per_m_K": 12, "conductivity_by_axis_within_one_100_nm_grain_W_per_m_K": {"a": 12, "b": 12, "c": 12}, "frequency_below_which_heat_is_carried_in_100_nm_grains_cm-1": {"50%": 104, "90%": 185}, "percent_of_heat_by_the_lowest_three_branches_in_100_nm_grains": 58, "lattice_thermal_diffusivity_mm2_per_s": 7.7, "isochoric_heat_capacity_MJ_per_m3_K": 2.84, "heat_carriers": {"median_free_path_nm": 76, "median_speed_km_per_s": 3.4, "median_lifetime_ps": 20, "percent_of_heat_capacity_that_carries_half_the_heat": 1.4}, "frequency_below_which_heat_is_carried_cm-1": {"50%": 74, "90%": 169}, "percent_of_heat_by_frequency_cm-1": {"0 to 40": 21, "40 to 60": 20, "60 to 80": 15, "80 to 100": 12, "100 to 120": 7, "120 to 140": 5, "140 to 160": 7, "160 to 180": 6, "180 to 200": 4, "over 200": 4}, "percent_of_heat_by_branch": {"1": 27, "2": 24, "3": 23, "4": 2, "5": 2, "6": 3, "7 to 24": 18}, "modes_that_carry_the_most_heat": [{"branch": 3, "at": "q = (1/11, 0, 1/5)", "equivalent_wavevectors": 8, "frequency_cm-1": 59, "speed_km_per_s": 6.1, "lifetime_ps": 63, "percent_of_heat": 4.4}, {"branch": 3, "at": "q = (1/11, 0, 0)", "equivalent_wavevectors": 4, "frequency_cm-1": 35, "speed_km_per_s": 5.4, "lifetime_ps": 110, "percent_of_heat": 3.3}, {"branch": 1, "at": "q = (1/11, 0, 0)", "equivalent_wavevectors": 4, "frequency_cm-1": 23, "speed_km_per_s": 3.7, "lifetime_ps": 220, "percent_of_heat": 3.0}, {"branch": 2, "at": "q = (1/11, 0, 0)", "equivalent_wavevectors": 4, "frequency_cm-1": 25, "speed_km_per_s": 3.8, "lifetime_ps": 200, "percent_of_heat": 2.9}, {"branch": 3, "at": "q = (1/11, 1/11, 0)", "equivalent_wavevectors": 4, "frequency_cm-1": 55, "speed_km_per_s": 6.0, "lifetime_ps": 64, "percent_of_heat": 2.1}, {"branch": 2, "at": "q = (0, 0, 1/5)", "equivalent_wavevectors": 2, "frequency_cm-1": 25, "speed_km_per_s": 3.6, "lifetime_ps": 240, "percent_of_heat": 1.8}, {"branch": 1, "at": "q = (0, 0, 1/5)", "equivalent_wavevectors": 2, "frequency_cm-1": 25, "speed_km_per_s": 3.6, "lifetime_ps": 240, "percent_of_heat": 1.8}, {"branch": 3, "at": "q = (0, 0, 1/5)", "equivalent_wavevectors": 2, "frequency_cm-1": 40, "speed_km_per_s": 5.7, "lifetime_ps": 93, "percent_of_heat": 1.8}], "heat_capacity_weighted_anharmonic_linewidth_percent_of_frequency": 1.0, "cubic_forces_at_classical_thermal_displacements_percent_of_harmonic": 23, "four_phonon_percent_of_heat_carrying_phonons_scattering": 13, "tunnelling_percent_of_conductivity": 2}, "structure": {"cell": {"a": 4.745, "c": 9.575}, "sites": [["Zn", "4a", 0, 0, 0], ["Sn", "4b", 0, 0, 0.5], ["N", "8d", 0.2468, 0.25, 0.125]], "relaxed_in": "r²SCAN", "starting_structure": "a calculated one from the Open Quantum Materials Database"}, "ground_state": {"method": "r²SCAN", "program": "dft", "energy_above_hull_meV_per_atom": 8, "magnetic_order": "none"}, "notes_on_the_results": {"notes": ["The conductivity would be 16% higher without four-phonon scattering, and 1% lower in the relaxation-time approximation.", "Our own correction for the longest sound waves, which phono3py's mesh samples poorly, gives 11% of the conductivity.", "Tunnelling isn't calculated again for the mean values without four-phonon scattering, with one isotope of each element and in grains, but is held at 0.38 W/(m K).", "By the fitted force constants, the lowest optical mode at Γ is 142 cm⁻¹, moving the atoms mostly perpendicular to c, with 50% of its kinetic energy on Zn and 44% on Sn; and the lowest mode of the waves that double the cell, at q = (1/2, 1/2, 0), is 89 cm⁻¹, with 75% of its kinetic energy on Sn and 16% on Zn.", "A separate calculation of its harmonic spectrum, by frozen waves, found no imaginary mode at its own wavevectors.", "The remaining notes are on the crystal's structure and ground state.", "The crystal lies 8 meV per atom above another structure of this formula, one from the Materials Project in space group Pna2_1.", "In r²SCAN, a gap as narrow as this crystal's is often half the real one, or less."]}, "run_times": {"this_property": ["Drawing of randomly displaced supercells: 1 s on 4 vCPUs (AMD EPYC).", "r²SCAN single point, 144 runs: from 8 s (24 atoms, 60 k-points) to 42 s (40 atoms, 96 k-points) on 16 vCPUs, summing to 42 min.", "r²SCAN DFPT permittivity and Born charges with their ground state (8 atoms, 400 k-points, further k-points of its own for the field's response): 20 s on 16 vCPUs (AMD EPYC).", "phono3py and FourPhonon, phonon Boltzmann transport with three-phonon scattering and randomly sampled four-phonon processes, after a fit of force constants to given forces (8 atoms, 1,210 three-phonon q-points): 4.1 min on 16 vCPUs (AMD EPYC).", "Together these used 13 vCPU-hours."]}}